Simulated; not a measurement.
{"formula": "Sr2Nb2O7", "space_group": "Cmc2_1", "property": "relaxed structure and ground state", "method": {"name": "LDA", "program": "dft", "in_general": "The crystal is relaxed with density functional theory in a plane-wave PAW code, using LDA, the local density approximation, with spin. DFT starts from a learned potential's guess (PET-MAD or PET-OMat) where that lies near the starting structure, and from the starting structure too where the guess goes far. A few collinear magnetic orders are tried wherever a moment survives, and the relaxation keeps the starting symmetry unless such an order lowers it. All this is at 0 K, for perfectly ordered crystals, without zero-point energy, spin–orbit coupling, a Hubbard U or long-range dispersion forces.", "caveats": ["Its PAW files were made for PBE, and in tests two programs' LDA formation energies typically differed by 0.01 eV per atom, and by 0.02 in oxides."]}, "values": {"volume_Å3_per_atom": 13.28, "density_g_per_cm3": 5.38, "formation_energy_eV_per_atom": -3.283, "band_gap_eV": 2.67, "least_direct_gap_eV": 2.8, "magnetic_order": "none"}, "structure": {"cell": {"a": 3.925, "b": 26.506, "c": 5.618}, "sites": [["Sr", "4a", 0, 0.0526, 0], ["Sr", "4a", 0, 0.2097, 0.4406], ["Nb", "4a", 0, 0.3384, 0.4727], ["Nb", "4a", 0, 0.4431, 0.9962], ["O", "4a", 0, 0.0475, 0.5167], ["O", "4a", 0, 0.1506, 0.0021], ["O", "4a", 0, 0.2856, 0.6894], ["O", "4a", 0, 0.2983, 0.2089], ["O", "4a", 0, 0.3904, 0.7836], ["O", "4a", 0, 0.4071, 0.2976], ["O", "4a", 0, 0.4929, 0.7357]], "relaxed_in": "LDA", "starting_structure": "a measured one from the Crystallography Open Database", "before_relaxation": {"space_group": "Cmc2_1", "cell": {"a": 3.933, "b": 26.726, "c": 5.683}, "sites": [["Sr", "4a", 0, 0.0516, 0], ["Sr", "4a", 0, 0.2059, 0.437], ["Nb", "4a", 0, 0.3381, 0.4685], ["Nb", "4a", 0, 0.4423, 0.9971], ["O", "4a", 0, 0.05, 0.5283], ["O", "4a", 0, 0.15, 0.0103], ["O", "4a", 0, 0.287, 0.6873], ["O", "4a", 0, 0.299, 0.2033], ["O", "4a", 0, 0.387, 0.8023], ["O", "4a", 0, 0.408, 0.2983], ["O", "4a", 0, 0.493, 0.7493]]}}, "measured": ["Measured at an unlisted temperature: a = 3.933 Å, b = 26.726 Å and c = 5.683 Å (Ishizawa et al., Acta Crystallographica B 31, 1912, 1975; COD 2106522). The relaxed volume is 2.2% smaller. In the measured cell, the relaxed fractional coordinates put every atom within 0.13 Å of its measured place."], "notes_on_the_results": {"notes": ["Relaxed Sr₂Nb₂O₇: space group Cmc2_1, 22 atoms in the primitive cell, 13.28 Å³ per atom, 5.38 g/cm³", "Neighbours: Sr1 has 12 O at 2.51 to 2.95 Å [SrO₁₂ cuboctahedron]. Sr2 has 7 O at 2.42 to 2.92 Å [2 more O at 3.42 Å]. Nb1 and Nb2 have 6 O at 1.82 to 2.22 Å [NbO₆ octahedron, uneven bonds, angles 80 to 101°]. O1 has 2 Nb at 1.98 Å (164° apart) and 3 Sr (1 at 2.66, 1 at 2.72 and 1 at 2.91 Å). O2 has 2 Nb at 1.99 Å (161° apart) and 2 Sr at 2.60 and 2.92 Å. O3 and O4 have 1 Nb at 1.82 to 1.86 Å and 3 Sr at 2.42 to 2.69 Å. O5 has 2 Nb at 1.84 and 2.22 Å (169° apart) and 2 Sr at 2.95 Å. O6 has 2 Nb at 1.94 and 2.07 Å (148° apart) and 2 Sr at 2.51 Å. O7 has 2 Nb at 1.97 and 2.17 Å (170° apart) and 4 Sr (2 at 2.66 and 2 at 2.93 Å). The shortest Sr–Nb distance is 3.41 Å, Nb–Nb 3.85 Å and Sr–Sr 3.92 Å.", "Formation energy: −3.283 eV per atom, from fcc Sr (space group Fm-3m), bcc Nb (space group Im-3m) and O₂ molecules.", "Magnetism: no moments survive from a start with parallel spins.", "Band gap (LDA): 2.67 eV, indirect, from the zone-boundary point k = (0.5, 0.5, 0) to Γ. The least direct gap is 2.80 eV, at Γ. Here k is in the reciprocal axes of the conventional cell."]}, "run_times": {"this_calculation": ["LDA single point, 2 runs (22 atoms): 18 s (40 k-points, spin-polarised) and 22 s (160 k-points) on 4 vCPUs (AMD EPYC).", "LDA relaxation (22 atoms, 40 k-points, 8 steps): 21 s on 4 vCPUs (AMD EPYC).", "LDA single point with band energies (22 atoms, 40 k-points, bands at 62 k-points): 15 s on 16 vCPUs (Intel Xeon).", "LDA single point with band energies (22 atoms, 40 k-points, bands at 10 k-points): 29 s on 4 vCPUs (AMD EPYC).", "Together these used 10 vCPU-minutes."]}}